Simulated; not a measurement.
{"property": "capture of carriers at a defect's level", "host": "polar orthorhombic HfO₂", "formula": "HfO2", "space_group": "Pca2_1", "defect": "Si on a site of Hf", "symbol": "Si_Hf", "level": "(0/-1)", "series": ["Capture at the levels of Si_Hf in polar orthorhombic HfO₂", "Capture at the (0/-1) level of Si_Hf in polar orthorhombic HfO₂, alone and with a neighbouring defect", "Capture at the (0/-1) level of defects on a site of Hf in polar orthorhombic HfO₂", "Capture at the (0/-1) level of Si on a cation's site, in several hosts"], "method": "Every value is calculated by DFT, and not measured, in our plane-wave PAW DFT code. Each is under its method's name: the screened hybrid HSE06; DD-r²SCAN, which is r²SCAN with a share of 1/ε∞ = 0.212 of unscreened exact exchange; the middle-range hybrid HISS; or plain r²SCAN, whose gap is too narrow. The cell has 144 sites, on r²SCAN's lattice, with one mean-value k-point and smooth cutoffs centred on 510 eV (HSE06 and HISS) and 540 eV (DD-r²SCAN and r²SCAN). Each charge's start came from a search of many sites, shapes and spins in r²SCAN and HSE06, on an earlier build. HSE06 relaxed those starts. To find two states that a downhill path joins, one charge's structure is then given the other charge and relaxed. Each method relaxed both states at those spins, and followed each along the line through the minima, with closed shells kept unpolarised. Lower electronic states were searched for at both minima's structures, and not at the other points. The points take a looser SCF tolerance than the default, which moved a test's energy by under 0.2 meV. Where the carrier leaves its orbital on the defect, the difference of the two curves is extended as a straight line. Levels have Kumagai and Oba's correction (Phys. Rev. B 89, 195205), and count from that method's own band edges. The ions beyond the cell are added, as a second vibration that a point charge displaces, to the relaxation energies, Huang–Rhys factors, light, barriers and cross-sections. Cross-sections follow Alkauskas, Yan and Van de Walle (Phys. Rev. B 90, 075202), on each method's anharmonic curves. All take HSE06's electron–phonon coupling with the bands within 26 meV of the edge, uncorrected for the cell's charge, and a point charge's Sommerfeld factor at HSE06's harmonic mean mass. That analysis is by our own code. There is no spin–orbit coupling, dispersion term, vibrational entropy or narrowing of the gap by vibrations.", "lab_check": {"result": "This kind missed most of the marks that were set before it was compared with measurements. Only its levels passed. The figures are HSE06's, mostly for Si, Ge and GaN, and no gate oxide or silicon nitride was checked.", "levels": "Passed in HSE06 and DD-r²SCAN, and missed in the other two. 55 of 57 were found, and missed by 0.13 eV on average (10% of the gap), and by up to 0.67. DD-r²SCAN's missed by 0.13, HISS's by 0.18 and r²SCAN's by 0.28. Differences within a host missed by 0.14 eV, which is 90% of their mean size, though those over 0.2 eV had the right sign in 93% of pairs. The only three in oxides (Ga₂O₃ and ZnO) were all about 0.4 eV too shallow (34 to 71% of their depth). HSE06's gaps of GaN and AlN are 8% too narrow, and the other hybrids' 5 to 16% too wide. Oxides' gaps may be further off.", "relaxation_energies": "Missed. 20 were too large by 0.17 eV on average (53% of the measured mean), as an offset and not a factor, and the other hybrids' were larger still. In GaN about 0.07 eV of that comes from how the measured ones are defined. Changes within a host were good to 28%, and those over 0.1 eV had the right sign in 96% of pairs. Ten phonon energies were 37% too low, largely as they leave out the ions beyond the cell.", "light": "Missed. All 16 energies were too low, by 0.45 eV on average (17%; DD-r²SCAN's missed by 12% and HISS's by 11%) and by up to 1.3 in ZnO, though changes over 0.2 eV within a host all had the right sign. Ten widths in GaN were within 11% on average, but their order was unreliable.", "cross_sections": "Missed badly. 30 of 44 got a value. The 16 that release under three times their relaxation energy were off by a median factor of 10, and by up to 10⁵. The other 14 were off by a median factor of about 6,000, and by up to 10¹⁰ or more, nearly all too low, as were all 7 at attractive centres.", "barriers": "Missed. The cross-sections' own had a value for only 11, which missed by 0.02 eV on average, or as much as their size. Of the 16 classical barriers on the curves, 8 were under 0.1 eV, and the rest were 0.12 to 2.3 eV. So a high barrier or a small cross-section here doesn't show that the real capture is slow."}, "known_error": "A random sample, of 69 levels of 25 defects, was repeated in HSE06 in a cell about twice as large, at one k-point. In gaps over 2 eV the levels moved by 0.3% of the gap on average, the relaxation energies by 1.5% of their mean and the barriers by 5% of theirs. In narrower gaps those were 1.3%, 7% and 27%, the last mostly in a few cases. Cross-sections typically moved under twofold, but at worst by over 10⁵ (in Ge). By the later, fuller set of those repeats, about one in nine distances between the minima, and one in seven Huang–Rhys factors, moved by 10% or more. Searching 26 crossings in all coordinates changed their barriers by about 20% of their mean, and lowered 5 by over 0.1 eV. In a small cell, VASP's HSE06 repeated 172 sums of the two relaxation energies to 0.3% of their mean in the wider gaps, and to 0.5% in the narrower. In one more it ended in another electronic state, and was 55% higher. A barrier that rests on an extended curve is rough. Searching 61 defects again, with three times the random moves, found a lower state at 7 of their 183 stable charges (4%).", "definitions": "Q is the mass-weighted distance along the straight line from the higher charge's minimum (x = 0) to the lower's (x = 1). A charge's relaxation energy is its energy at the other's structure above its own minimum. Its phonon energy is from the cell's curvature along Q about that minimum, and its Huang–Rhys factor counts the phonons in its relaxation. A barrier on the curves is the least classical energy at which the two states meet, with the carrier at its band's edge. Tunnelling or a crossing off the line can make a real activation energy far lower, and a repulsive centre's field adds to it. Marcus's is (released − λ)²/4λ, for the mean relaxation energy λ, where the two are within twofold. A capture is inverted if it releases more than the final charge's relaxation energy. Light's energies are vertical ones, between the level and that band's edge. They're given where they lie in the gap and both charges keep the carrier on the defect, and don't show that it glows. A width is at half height, for a Gaussian. It takes one vibration along the line for all those in the cell, and so is narrower than they would give wherever soft and stiff ones both take part. A cross-section is for direct capture by many phonons alone, into one final structure, and is the coefficient over √(3kT/m), with the density-of-states mass. It leaves out capture through excited or hydrogen-like states, other vibrations, Auger capture and light, so a real one can be far larger. The carrier is taken to be in its band, though many oxides trap holes by themselves. A host's atom between the sites, with an empty site beside it, has sometimes just swung aside by about 1 Å, with its bonds whole. A small v is a vacancy.", "notes_with_values_in_HSE06_unless_they_name_another_method": ["Some of these results are doubtful; see the notes after them."], "band_gap_eV": {"HSE06": 6.09, "DD-r²SCAN": 6.88, "HISS": 6.97, "r²SCAN": 4.94}, "level_above_valence_band_eV": {"HSE06": 4.95, "DD-r²SCAN": 5.27, "HISS": 5.58, "r²SCAN": 4.09}, "distance_between_the_minima_u½Å": {"HSE06": 5.13, "DD-r²SCAN": 5.36, "HISS": 5.36, "r²SCAN": 4.99}, "longest_move_of_an_atom_Å": {"HSE06": 0.46, "DD-r²SCAN": 0.48, "HISS": 0.49, "r²SCAN": 0.44}, "part_of_each_relaxation_energy_from_ions_beyond_the_cell_eV": 0.29, "states": [{"charge": 0, "net_spin_μB": 0, "structure_in_HSE06": "One Si lies 0.56 Å from a 7-fold site of Hf, with 5 O at 1.68 to 1.95 Å.", "relaxation_energy_eV": {"HSE06": 2.13, "DD-r²SCAN": 2.21, "HISS": 2.32, "r²SCAN": 1.98}, "phonon_energy_meV": {"HSE06": 40, "DD-r²SCAN": 41, "HISS": 42, "r²SCAN": 39}, "Huang_Rhys_factor": {"HSE06": 49.0, "DD-r²SCAN": 51.0, "HISS": 52.0, "r²SCAN": 47.0}}, {"charge": -1, "net_spin_μB": 1, "structure_in_HSE06": "One Si lies 0.60 Å from a 7-fold site of Hf, with 3 O at 1.67 to 1.71 Å.", "relaxation_is_a_rough_one_from_an_extended_curve_in": "HSE06, DD-r²SCAN, HISS and r²SCAN", "relaxation_energy_eV": {"HSE06": 1.63, "DD-r²SCAN": 2.07, "HISS": 2.22, "r²SCAN": 1.64}, "phonon_energy_meV": {"HSE06": 26, "DD-r²SCAN": 26, "HISS": 27, "r²SCAN": 25}, "Huang_Rhys_factor": {"HSE06": 56.0, "DD-r²SCAN": 71.0, "HISS": 75.0, "r²SCAN": 58.0}}], "electron_capture": {"reaction": "Si_Hf(0) + e⁻ → Si_Hf(-1)", "centre": "neutral", "energy_released_eV": {"HSE06": 1.14, "DD-r²SCAN": 1.6, "HISS": 1.39, "r²SCAN": 0.85}, "barrier_rests_on_an_extended_curve_in": "HSE06, DD-r²SCAN, HISS and r²SCAN", "barrier_on_the_curves_eV": {"HSE06": 0.07, "DD-r²SCAN": 0.05}, "Marcus's_barrier_eV": {"HSE06": 0.07, "DD-r²SCAN": 0.03, "HISS": 0.08, "r²SCAN": 0.13}, "absorbed_light_that_frees_the_carrier_eV": {"HSE06": 3.27, "DD-r²SCAN": 3.81, "HISS": 3.71, "r²SCAN": 2.83}, "direct_multiphonon_cross_section_at_300_K_cm²": {"HSE06": 1.9e-15, "DD-r²SCAN": 4.2e-15, "HISS": 1.9e-16, "r²SCAN": 8e-17}, "its_range_among_the_hybrids_in_decades": 1.3, "in_HSE06": {"coupling_eV_per_u½Å": 0.016, "coupling_taken_at": "Si_Hf(-1)", "Sommerfeld_factor_at_300_K": 1.0, "coefficient_at_300_K_cm³_per_s": 1.6e-08, "cross_section_cm²": {"150 K": 1.3e-15, "450 K": 2.4e-15}, "its_activation_energy_near_300_K_eV": 0.02}}, "hole_capture": {"reaction": "Si_Hf(-1) + h⁺ → Si_Hf(0)", "centre": "attractive", "energy_released_eV": {"HSE06": 4.95, "DD-r²SCAN": 5.27, "HISS": 5.58, "r²SCAN": 4.09}, "barrier_on_the_curves_eV": {"HSE06": "over 2.5", "DD-r²SCAN": "not found, as the level stops moving", "HISS": "not found, as the level stops moving"}, "Marcus's_barrier_eV": {"HSE06": 1.25, "DD-r²SCAN": 1.15, "HISS": 1.2, "r²SCAN": 0.72}, "emitted_light_eV": {"HSE06": 2.81, "DD-r²SCAN": 3.06, "HISS": 3.25, "r²SCAN": 2.11}, "its_width_at_0_K_eV": {"HSE06": 0.49, "DD-r²SCAN": 0.48, "HISS": 0.49, "r²SCAN": 0.48}, "doubts_on_the_cross_section": "An attractive centre often captures much faster through its hydrogen-like states.", "direct_multiphonon_cross_section_at_300_K_cm²": {"HSE06": "under 1e-24", "r²SCAN": "under 1e-24"}, "in_HSE06": {"coupling_eV_per_u½Å": 0.013, "coupling_taken_at": "Si_Hf(-1)", "Sommerfeld_factor_at_300_K": 10.0}}, "agreement_between_methods": {"the_level_lies": {"in the gap's upper half": "HSE06, DD-r²SCAN, HISS and r²SCAN"}, "the_lower_barrier_on_the_curves_is": {"the electron's": "HSE06 and r²SCAN"}, "the_electron's_capture_is": {"not inverted": "HSE06, DD-r²SCAN, HISS and r²SCAN"}, "the_hole's_capture_is": {"inverted": "HSE06, DD-r²SCAN, HISS and r²SCAN"}, "range_of_λ_among_the_hybrids_as_percent_of_its_mean": 19}, "atoms_in_HSE06": {"orbital_that_takes_the_carrier": "By Löwdin's projections at x = 0.5 and one k-point, which can make like atoms differ, it has 52% on Si1 (mostly s) and 6% on O4 (mostly p), and 3% on the half of the atoms that is furthest from the defect.", "bonds_and_near_distances_that_change_most_Å_from_0_to_-1": ["O4–Si1 1.811 → 2.598", "O5–Si1 1.950 → 2.546", "Hf2–O4 2.448 → 2.116", "Hf4–O4 2.392 → 2.146", "Hf3–O2 2.439 → 2.224", "Hf1–O4 2.213 → 2.084"], "columns": "atom | place at x = 0, in Å from the defect's middle | move to x = 1, in Å | moments at x = 0 and 1, in μB | Bader charges likewise", "nearest_atoms": ["Si1 | 0.00 0.00 0.00 | 0.08 0.24 -0.34 | 0.00 0.55 | 3.25 2.51", "O1 | 0.38 0.73 1.46 | 0.01 0.00 -0.21 | 0.00 0.04 | -1.54 -1.55", "O2 | -0.93 1.15 -0.88 | 0.02 0.25 -0.16 | 0.00 0.07 | -1.54 -1.55", "O3 | 1.44 0.53 -0.93 | 0.12 0.12 -0.15 | 0.00 0.05 | -1.52 -1.55", "O4 | -1.31 -1.08 0.62 | -0.32 -0.23 0.23 | 0.00 0.05 | -1.51 -1.35", "O5 | 1.07 -1.47 0.71 | 0.09 -0.25 0.17 | 0.00 0.03 | -1.46 -1.36", "Hf1 | -0.44 -2.58 2.00 | -0.03 -0.01 0.03 | 0.00 0.01 | 2.78 2.77", "Hf2 | -3.10 -0.27 2.09 | 0.02 -0.08 -0.03 | 0.00 0.01 | 2.77 2.77", "Hf3 | -0.43 2.33 -2.95 | -0.01 0.03 -0.03 | 0.00 0.01 | 2.78 2.77", "Hf4 | -2.74 -2.64 -0.49 | 0.01 0.01 0.07 | 0.00 0.01 | 2.77 2.78"]}, "curves_in_HSE06": {"columns": "x | Q in u½Å | the cell's energy in eV above its own minimum, of Si_Hf(0) | of Si_Hf(-1). Brackets mark a point that the curve leaves out, as one charge's electrons are changing their state there or before it, and a dash one that wasn't obtained.", "points": ["-0.52 | -2.68 | 2.666 | –", "-0.42 | -2.14 | 1.453 | (2.582)", "-0.30 | -1.53 | 0.630 | (1.762)", "-0.21 | -1.09 | 0.286 | (1.416)", "0.00 | 0.00 | 0.000 | (1.071)", "0.25 | 1.28 | 0.223 | 0.828", "0.50 | 2.56 | 0.689 | 0.438", "0.75 | 3.85 | 1.242 | 0.121", "1.00 | 5.13 | 1.840 | 0.000", "1.27 | 6.54 | 2.577 | 0.168", "1.51 | 7.77 | 3.349 | 0.618", "1.76 | 9.03 | 4.347 | 1.413", "2.01 | 10.32 | 5.663 | 2.609"]}, "host_crystal": {"primitive_cell_Å": ["0.0000 5.0301 0.0000", "0.0000 0.0000 5.0588", "5.2461 0.0000 0.0000"], "supercell_matrix": [[-2, 1, -1], [1, -2, -1], [-1, -2, 1]], "nearest_image_Å": 12.4, "means_over_directions_in_r²SCAN": {"optical_permittivity": 4.71, "static_permittivity": 21.6, "mean_longitudinal_optical_phonon_meV": 81}, "masses_of_one_band_and_valley_in_HSE06": {"electron": {"density_of_states": 1.9, "harmonic_mean": 1.8}, "hole": {"density_of_states": 3.5, "harmonic_mean": 1.9}}}, "notes_on_the_results": {"notes_with_values_in_HSE06_unless_they_name_another_method": ["This Si_Hf(0) lies 0.03 eV above the lowest that was found at that charge. The level between the two charges' lowest states is at 4.98 eV from the valence band's edge.", "When the lowest Si_Hf(0) was given an electron, it relaxed to a state 0.85 eV above the lowest Si_Hf(-1).", "In HSE06 the bound on the hole's barrier holds only on this straight line. Two parabolas with the mean relaxation energy would cross at under half that height, so a bent path may be far lower.", "In DD-r²SCAN and HISS the level stops moving along the line before it reaches the valence band. An excited state, which an extended curve may follow, or other motions could still take it there, so this doesn't show that holes are captured slowly.", "In DD-r²SCAN and HISS the curves leave out one or more points at or between the minima, from where the energy or slope breaks from their trend, so barriers beyond that are less sure.", "In r²SCAN the carrier changes its orbital on the defect between the minima. The curves keep to one orbital, so barriers beyond that change are less sure."]}, "run_times": ["HSE06 relaxation and search for lower electronic states in our DFT code, 4 runs (144 atoms): 33 to 53 s each on one H100.", "HSE06 in our DFT code: both charges' relaxations, the points of both curves, and the searches for lower electronic states (144 atoms): 220 s on one H100.", "HSE06 relaxation of the perfect supercell, and band edges in the primitive cell, in our DFT code (144 atoms): 20 s on one H200.", "HSE06 electron–phonon couplings with the band edges in our DFT code (144 atoms): 133 s on one H100.", "DD-r²SCAN in our DFT code: both charges' relaxations, the points of both curves, and the searches for lower electronic states (144 atoms): 301 s on one H100.", "DD-r²SCAN relaxation of the perfect supercell, and band edges in the primitive cell, in our DFT code (144 atoms): 23 s on one H200.", "HISS in our DFT code: both charges' relaxations, the points of both curves, and the searches for lower electronic states (144 atoms): 307 s on one H100.", "HISS relaxation of the perfect supercell, and band edges in the primitive cell, in our DFT code (144 atoms): 46 s on one H200.", "r²SCAN in our DFT code: both charges' relaxations, the points of both curves, and the searches for lower electronic states (144 atoms): 1,300 s on 32 vCPUs (AMD EPYC 9755).", "r²SCAN relaxation of the perfect supercell, and band edges in the primitive cell, in our DFT code (144 atoms): 34 s on 32 vCPUs (AMD EPYC)."]}